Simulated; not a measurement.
{"formula": "LaCo2Ge2", "space_group": "I4/mmm", "property": "surface energy and work function", "of": {"face": "(1 0 1)", "termination": "half a plane of La, with Co at 0.96 Å beneath it as cut"}, "method": {"name": "r²SCAN on a slab", "program": "dft", "known_error": "In our r²SCAN tests on four faces of Fe and Ni, work functions were 0.25 to 1.0 eV too low, and Fe's mean surface energy matched measurement; other magnets' are untested."}, "notes": ["Those differ slightly, which adds to the error of any difference between the runs, and can by itself fail a check.", "The slab was started in the crystal's magnetic order, and no other was tried at the face.", "The surface stress is rough: in our test on one face of a metal, it went from 0.8 to 1.9 N/m with the mesh and the thickness.", "The moments are sizes, for each element's outermost atoms, however deep those lie. Each is within a sphere whose radius is about 0.4 of its atom's shortest bond, so a change in that bond at the face changes the value by that alone.", "The cut leaves half of one plane on each side, and a face that ends in a whole plane can have very different values.", "The slab is bare and stoichiometric. A learned potential (PET-OMat) chose its cut and starting positions, from which r²SCAN relaxed it. A reconstruction may have been missed, and no other thickness was tried.", "The remaining notes are on the crystal's structure and ground state.", "r²SCAN can give a metal moments that are too large, or that the real one lacks, and can choose the wrong order."], "caution": "The crystal's structure or ground state is in some doubt; see the notes after the results.", "structure": {"cell": {"a": 4.141, "c": 10.112}, "sites": [["La", "2a", 0, 0, 0], ["Co", "4d", 0, 0.5, 0.25], ["Ge", "4e", 0, 0, 0.3621]], "relaxed_in": "r²SCAN", "starting_structure": "a calculated one from the Materials Project", "slab": {"atoms": 60, "thickness_A": 11.5, "surface_cell": {"a": 8.31, "b": 11.66, "gamma": 111.0}}}, "values": {"surface_energy_J_per_m2": 1.54, "work_function_eV": 2.88, "tensile_surface_stress_averaged_over_directions_N_per_m": 0.4, "outer_atoms_move_out_from_slab_middle_A": {"La": -0.26}, "moment_within_spheres_of_topmost_atoms_μB": {"Co": {"least": 1.24, "greatest": 1.6}}, "their_moment_within_spheres_in_the_crystal_μB": {"Co": 1.15}}, "ground_state": {"method": "r²SCAN", "program": "dft", "energy_above_hull_meV_per_atom": 0, "magnetic_order": "antiferromagnetic"}, "notes_on_the_results": {"notes": ["The cut breaks 17.7 La–Co (3.27 Å), 17.7 La–Ge (3.21 to 3.28 Å), 8.8 Co–Ge (2.36 Å) and 4.4 Co–Co (2.89 Å) bonds per nm², for the two new faces together.", "Another cut of this face gives 1.48 J/m².", "The remaining notes are on the crystal's structure and ground state.", "In its magnetic order, a distortion strains the crystal by up to 1.2%, which is averaged out in the structure that is given."]}, "run_times": {"this_property": ["The learned potential PET-OMat, first guess at the structure, which DFT may not use (10 atoms): 10 s on 4 vCPUs (AMD EPYC).", "The learned potential PET-OMat, screening and relaxations of candidate slabs, 3 runs (at most 96 atoms): from 47 s (1 face) to 3.1 min (12 faces) on 16 vCPUs (AMD EPYC), summing to 5.2 min.", "r²SCAN relaxation in a fixed cell, 4 runs (spin-polarised, cell with vacuum): from 65 s (30 atoms, 49 k-points, 5 steps) to 3.6 min (30 atoms, 35 k-points, 12 steps) on 16 vCPUs (AMD EPYC), summing to 10 min.", "r²SCAN single point, 8 runs (spin-polarised): from 62 s (10 atoms, 1,300 k-points) to 2.7 min (30 atoms, 100 k-points, cell with vacuum) on 16 vCPUs (AMD EPYC), summing to 14 min.", "r²SCAN single point (60 atoms, 35 k-points, spin-polarised, cell with vacuum): 6.2 min on 32 vCPUs (AMD EPYC).", "r²SCAN relaxation in a fixed cell (60 atoms, 20 k-points, spin-polarised, cell with vacuum, 7 steps): 3.5 h on 16 vCPUs (AMD EPYC).", "Together these used 68 vCPU-hours.", "These runs were for 5 cuts of its faces together."]}}